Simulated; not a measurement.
{"formula": "CuPd5Se8", "space_group": "F-43m", "property": "electric field gradients and quadrupole couplings", "method": {"name": "r²SCAN", "program": "dft", "known_error": "In our tests on 74 crystals, 83 quadrupole couplings of various elements lay typically 10% from the measured ones, and within 25% four times in five, though small ones can be far off."}, "notes": ["The gradients are for atoms at rest. Vzz is the tensor's principal value of largest size. A site's number counts its element's sites in the structure's order."], "structure": {"cell": {"a": 10.505}, "sites": [["Cu", "4a", 0, 0, 0], ["Pd", "4c", 0.25, 0.25, 0.25], ["Pd", "16e", 0.6249, 0.6249, 0.6249], ["Se", "16e", 0.3855, 0.3855, 0.3855], ["Se", "16e", 0.8673, 0.8673, 0.8673]], "relaxed_in": "r²SCAN", "starting_structure": "a calculated one from the Alexandria database"}, "values": {"sites": {"Cu": {"Vzz_1e21_V_per_m2": 0.0}, "Pd1": {"Vzz_1e21_V_per_m2": 0.0}, "Pd2": {"Vzz_1e21_V_per_m2": null}, "Se1": {"Vzz_1e21_V_per_m2": 2.03, "asymmetry": 0.0, "Vzz_axis": "along ⟨111⟩ (towards a neighbouring Pd)"}, "Se2": {"Vzz_1e21_V_per_m2": -1.36, "asymmetry": 0.0, "Vzz_axis": "along ⟨111⟩ (towards a neighbouring Cu)"}}}, "ground_state": {"method": "r²SCAN", "program": "dft", "energy_above_hull_meV_per_atom": 21, "magnetic_order": "none"}, "notes_on_the_results": {"notes": ["In 10²¹ V/m², Vzz comes out as −3.1 (asymmetry 0.00) at Pd2. That isn't given as a value, since it's what is left of large parts that cancel, on which our codes have disagreed.", "By Löwdin's projections, Se1's p orbital along the axis of Vzz holds 1.44 electrons, and the two across it 1.44 each on average; Se2's p orbital along the axis of Vzz holds 1.53 electrons, and the two across it 1.48 each on average. These counts move charge from anions to cations, so they compare only between sites with like neighbours, and to about 0.03 electron. In our tests an imbalance of under 0.2 electron followed the gradient poorly."]}, "run_times": {"this_property": ["r²SCAN single point with electric field gradients, 2 runs (14 atoms): 35 s (7×7×7 k-mesh) and 53 s (9×9×9 k-mesh) on 4 vCPUs (AMD EPYC).", "r²SCAN single point (14 atoms, 7×7×7 k-mesh): 44 s on 4 vCPUs (AMD EPYC).", "Together these used 8.8 vCPU-minutes."]}}